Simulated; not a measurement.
{"conductor": "PdSi (MnP type)", "space_group": "Pnma (62)", "shape": "a free-standing (001) film with both faces ending in Si that, as cut, lies 0.73 Å above the next layer, of Pd", "atoms_in_the_bare_cut's_repeat": "Pd12Si12", "nominal_thickness_nm_at_r²SCAN's_lattice": 1.84, "series": ["The (001) films of PdSi (MnP type) with both faces ending in Si that, as cut, lies 0.73 Å above the next layer, of Pd", "Conductors' bare films of about 1.8 nm in thickness"], "about": "The ballistic conductance counts the channels that are open along the current, with the atoms at rest. It's the most that this perfect periodic structure could pass, with ideal contacts, and isn't a resistivity: a real line conducts far less once it's longer than a mean free path, and roughness can scatter its surface's states most.", "method": "Plane-wave PAW DFT in VASP, in r²SCAN, PBEsol, RPBE and PBEsol+SOC, at 450 eV, with the datasets Si and Pd, about 15 Å of vacuum and no dipole correction. The structure is r²SCAN's, and in PBEsol and RPBE it's scaled evenly to that method's own bulk volume, without being relaxed again. PBEsol+SOC adds spin–orbit coupling to PBEsol's converged potential, without further self-consistency. The self-consistent run, which gives the work function, has a Gaussian smearing of 0.06 eV, and k-points that span 60 Å or more. In its fixed potential we took the bands and their slopes at 126 k-points in r²SCAN. Our own script then continued each level linearly across its cell of that mesh, found the chemical potential at 300 K, and averaged the number of open channels over the electrons' energies. The bulk's values are calculated likewise, along the same direction. The nominal thickness is that of a layer that holds the conductor's atoms at the bulk's mean volume for an atom. The excess energy is at 0 K, over as much of the bulk crystal as its atoms make. 1 fΩ m² is 10⁻¹⁵ Ω m², and one quantum is 77.5 µS.", "structure_found_by": "It's a flat cut through the crystal. It keeps r²SCAN's bulk lattice along its plane, in the shortest repeat. PBEsol relaxed all its atoms, both as cut and from a shaken start with no symmetry. The shaken one ended no lower, to within 8 meV, so r²SCAN then relaxed the other. Longer repeats and other packings weren't searched, so it needn't be the lowest form, and a real film might reconstruct or break up. r²SCAN's relaxation has 0.1 eV of smearing, and k-points that span 40 Å or more. With those it also tried a start with parallel moments and one with mixed signs. No moment of 0.1 μB stayed that lowers the cell by 3 meV, so the final runs start with no spin.", "tests": "Our sums gave free electrons' exact conductance within 1% in one, two and three dimensions, but they can miscount at a node or a small gap, usually upwards, unless the mesh there is very fine. Several metals' bulk conductances are within about 1% of those that a second code, our DFT code, gave by another method, and CoSi's and CuAl2's within 3%. A finer mesh moved most tested bulks' by at most about 1%. In seven films, of Cu, Ru, Mo, NiAl, MoP, CoSi and NbAs, a cutoff of 600 eV, 5 Å more vacuum, denser k-points or a finer mesh for the bands moved r²SCAN's conductance by at most 1.1%, its excess energy by 0.4% and its work function by 0.03 eV (0.7%). ", "lab_check": "The conductance hasn't been checked against measurements. The work functions missed our check, on 24 clean faces of ten elements, in films of 1.5 nm or more, against Derry, Kern and Worth's recommended values (as arXiv:1902.07811 quotes them). On average r²SCAN's were 0.28 eV (5.9%) off, PBEsol's 0.20 eV (4.2%) and RPBE's 0.41 eV (8.7%), mostly too low, where our mark was 5%. Their changes between faces were 38 to 43% off, against a mark of 35%, though about 89% had the right sign.", "results": {"r²SCAN": {"ballistic_conductance_along": {"[010]": {"in_quanta_of_2e2_over_h_per_nm_of_width": 11.2, "per_area_of_the_cross_section_per_fOhm_m2": 0.473, "the_bulk's_per_fOhm_m2": 0.491, "over_the_bulk's": 0.962, "quanta_with_the_chemical_potential_shifted_by_eV": {"-0.2": 12.0, "-0.1": 11.4, "+0.1": 11.0, "+0.2": 10.8}, "conductivity_over_the_bulk's_if_all_states_had_one_lifetime": 0.785}, "[100]": {"in_quanta_of_2e2_over_h_per_nm_of_width": 10.3, "per_area_of_the_cross_section_per_fOhm_m2": 0.433, "the_bulk's_per_fOhm_m2": 0.605, "over_the_bulk's": 0.715, "quanta_with_the_chemical_potential_shifted_by_eV": {"-0.2": 9.67, "-0.1": 9.23, "+0.1": 11.7, "+0.2": 13.0}, "conductivity_over_the_bulk's_if_all_states_had_one_lifetime": 0.569}}, "density_of_states_at_the_chemical_potential_per_eV_and_atom_of_the_conductor": 0.312, "the_bulk's_density_of_states": 0.25, "work_function_eV": 4.69, "excess_energy_eV_per_atom": 0.168, "excess_energy_per_nominal_surface_J_m2": 1.67}, "PBEsol": {"lengths_scaled_by": 0.9943, "ballistic_conductance_along": {"[010]": {"in_quanta_of_2e2_over_h_per_nm_of_width": 11.3, "per_area_of_the_cross_section_per_fOhm_m2": 0.479, "the_bulk's_per_fOhm_m2": 0.499, "over_the_bulk's": 0.96, "quanta_with_the_chemical_potential_shifted_by_eV": {"-0.2": 12.1, "-0.1": 11.5, "+0.1": 11.0, "+0.2": 11.1}, "conductivity_over_the_bulk's_if_all_states_had_one_lifetime": 0.787}, "[100]": {"in_quanta_of_2e2_over_h_per_nm_of_width": 10.2, "per_area_of_the_cross_section_per_fOhm_m2": 0.433, "the_bulk's_per_fOhm_m2": 0.604, "over_the_bulk's": 0.716, "quanta_with_the_chemical_potential_shifted_by_eV": {"-0.2": 9.7, "-0.1": 9.34, "+0.1": 11.8, "+0.2": 13.2}, "conductivity_over_the_bulk's_if_all_states_had_one_lifetime": 0.575}}, "density_of_states_at_the_chemical_potential_per_eV_and_atom_of_the_conductor": 0.323, "the_bulk's_density_of_states": 0.26, "work_function_eV": 4.66, "excess_energy_eV_per_atom": 0.178, "excess_energy_per_nominal_surface_J_m2": 1.8}, "RPBE": {"lengths_scaled_by": 1.0116, "ballistic_conductance_along": {"[010]": {"in_quanta_of_2e2_over_h_per_nm_of_width": 11.4, "per_area_of_the_cross_section_per_fOhm_m2": 0.476, "the_bulk's_per_fOhm_m2": 0.486, "over_the_bulk's": 0.98, "quanta_with_the_chemical_potential_shifted_by_eV": {"-0.2": 12.1, "-0.1": 11.3, "+0.1": 10.9, "+0.2": 10.8}, "conductivity_over_the_bulk's_if_all_states_had_one_lifetime": 0.811}, "[100]": {"in_quanta_of_2e2_over_h_per_nm_of_width": 10.0, "per_area_of_the_cross_section_per_fOhm_m2": 0.417, "the_bulk's_per_fOhm_m2": 0.581, "over_the_bulk's": 0.719, "quanta_with_the_chemical_potential_shifted_by_eV": {"-0.2": 9.34, "-0.1": 8.85, "+0.1": 11.5, "+0.2": 12.9}, "conductivity_over_the_bulk's_if_all_states_had_one_lifetime": 0.572}}, "density_of_states_at_the_chemical_potential_per_eV_and_atom_of_the_conductor": 0.343, "the_bulk's_density_of_states": 0.273, "work_function_eV": 4.52, "excess_energy_eV_per_atom": 0.136, "excess_energy_per_nominal_surface_J_m2": 1.33}, "PBEsol+SOC": {"lengths_scaled_by": 0.9943, "ballistic_conductance_along": {"[010]": {"in_quanta_of_2e2_over_h_per_nm_of_width": 11.3, "per_area_of_the_cross_section_per_fOhm_m2": 0.478, "the_bulk's_per_fOhm_m2": 0.492, "over_the_bulk's": 0.971, "quanta_with_the_chemical_potential_shifted_by_eV": {"-0.2": 11.9, "-0.1": 11.4, "+0.1": 10.9, "+0.2": 11.0}, "conductivity_over_the_bulk's_if_all_states_had_one_lifetime": 0.788}, "[100]": {"in_quanta_of_2e2_over_h_per_nm_of_width": 10.2, "per_area_of_the_cross_section_per_fOhm_m2": 0.432, "the_bulk's_per_fOhm_m2": 0.601, "over_the_bulk's": 0.719, "quanta_with_the_chemical_potential_shifted_by_eV": {"-0.2": 9.69, "-0.1": 9.33, "+0.1": 11.8, "+0.2": 13.2}, "conductivity_over_the_bulk's_if_all_states_had_one_lifetime": 0.572}}, "density_of_states_at_the_chemical_potential_per_eV_and_atom_of_the_conductor": 0.327, "the_bulk's_density_of_states": 0.261}}, "agreement_on_the_conductance_per_area": {"[010]": {"range_across_methods_as_percent_of_their_mean": 1, "it_is": "within 3% of the bulk's in at least one method"}, "[100]": {"range_across_methods_as_percent_of_their_mean": 4, "it_is": "below the bulk's in every method"}}, "inside_the_film": {"about": "In r²SCAN. The shares of the conductance along [010] weigh each state by its projections on the atoms' spheres, which favour d orbitals.", "layers": 24, "spacings_of_the_top_layers_in_the_bulk_and_here_A": [[0.73, 0.716], [0.723, 0.641], [0.73, 0.65]], "percent_of_the_conductance_by_layer_from_the_top": [["Si", 4.4], ["Pd", 7.3], ["Pd", 5.8], ["Si", 2.2], ["Si", 2.0], ["Pd", 5.5], ["Pd", 5.8], ["Si", 2.3], ["Si", 2.1], ["Pd", 5.1], ["Pd", 5.5], ["Si", 2.1], ["Si", 2.1], ["Pd", 5.5], ["Pd", 5.1], ["Si", 2.1], ["Si", 2.3], ["Pd", 5.8], ["Pd", 5.5], ["Si", 2.0], ["Si", 2.2], ["Pd", 5.8], ["Pd", 7.3], ["Si", 4.4]]}, "structure_in_r²SCAN": {"repeat_A": [[3.4497, 0.0, 0.0], [0.0, 5.5894, 0.0]], "currents'_directions": {"[010]": [1.0, 0.0, 0.0], "[100]": [0.0, -1.0, 0.0]}, "atoms_A": [["Si", 4.312, -1.026, 7.609], ["Pd", 2.587, -2.71, 8.325], ["Pd", 2.587, 0.009, 8.966], ["Si", 4.312, -3.809, 9.616], ["Si", 2.587, -1.792, 10.567], ["Pd", 4.312, -0.009, 11.32], ["Pd", 4.312, -2.81, 12.003], ["Si", 2.587, -4.598, 12.742], ["Si", 4.312, -0.989, 13.63], ["Pd", 2.587, -2.78, 14.36], ["Pd", 2.587, 0.014, 15.079], ["Si", 4.312, -3.782, 15.804], ["Si", 2.587, -1.807, 16.696], ["Pd", 4.312, -0.014, 17.421], ["Pd", 4.312, -2.81, 18.14], ["Si", 2.587, -4.601, 18.87], ["Si", 4.312, -0.991, 19.758], ["Pd", 2.587, -2.78, 20.497], ["Pd", 2.587, 0.009, 21.18], ["Si", 4.312, -3.798, 21.933], ["Si", 2.587, -1.781, 22.884], ["Pd", 4.312, -0.009, 23.534], ["Pd", 4.312, -2.879, 24.175], ["Si", 2.587, -4.563, 24.891]]}, "run_times": ["r²SCAN relaxation of a bulk crystal, in VASP, 2 runs (8 atoms): 133 to 293 s each on 16 vCPUs (AMD EPYC).", "r²SCAN bands of a bulk crystal, in VASP (8 atoms): 978 s on 32 vCPUs (AMD EPYC).", "PBEsol relaxation of a bulk crystal, in VASP, 2 runs (8 atoms): 43 to 218 s each on 16 vCPUs (Intel Xeon).", "PBEsol bands of a bulk crystal, in VASP (8 atoms): 445 s on 32 vCPUs (AMD EPYC).", "RPBE relaxation of a bulk crystal, in VASP, 2 runs (8 atoms): 90 to 262 s each on 16 vCPUs (AMD EPYC, Intel Xeon).", "RPBE bands of a bulk crystal, in VASP (8 atoms): 380 s on 32 vCPUs (AMD EPYC).", "PBEsol bands with spin–orbit coupling of a bulk crystal, in VASP (8 atoms): 1,431 s on 32 vCPUs (AMD EPYC).", "PBEsol relaxation of a film, in VASP, 2 runs (24 atoms): 511 to 1,353 s each on 32 vCPUs (AMD EPYC, Intel Xeon).", "r²SCAN relaxation of a film, in VASP (24 atoms): 1,234 s on 32 vCPUs (AMD EPYC).", "r²SCAN single point of a film, in VASP, 2 runs (24 atoms): 632 to 773 s each on 32 vCPUs (AMD EPYC, Intel Xeon).", "r²SCAN bands of a film, in VASP (24 atoms): 1,837 s on 32 vCPUs (AMD EPYC).", "r²SCAN single point of a bulk crystal, in VASP (8 atoms): 557 s on 16 vCPUs (AMD EPYC).", "PBEsol bands of a film, in VASP (24 atoms): 950 s on 32 vCPUs (AMD EPYC).", "PBEsol single point of a bulk crystal, in VASP (8 atoms): 149 s on 16 vCPUs (AMD EPYC).", "RPBE bands of a film, in VASP (24 atoms): 947 s on 32 vCPUs (Intel Xeon).", "RPBE single point of a bulk crystal, in VASP (8 atoms): 127 s on 16 vCPUs (Intel Xeon).", "PBEsol bands with spin–orbit coupling of a film, in VASP (24 atoms): 2,578 s on 32 vCPUs (Intel Xeon)."]}